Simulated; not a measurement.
{"formula": "Mg30NiFeO32", "space_group": "P4/mmm", "property": "Bader charges", "method": {"name": "r²SCAN+U (U = 2.4 eV on Ni and 2.5 eV on Fe), with Bader's analysis of the density", "program": "our DFT code", "known_error": "In our tests on over 100 crystals, our DFT code's and VASP's mean charges of an element differed by 0.01 e in the median, and by about 0.3 e at most, in perchlorates, where our DFT code's match a calculation with all the electrons."}, "notes": ["Sites are numbered by element in the order of the structure's list, and are given only where an element's atoms differ by 0.05 e or more.", "A Bader charge is not an oxidation state: in a salt it's usually smaller, and in an alloy it also counts how the atoms share the space.", "Our own script averages the atoms' charges, and gives any maximum of the density on a bond between two like atoms of a non-metal or metalloid to those atoms.", "The remaining notes are on the crystal's structure and ground state.", "In our tests on oxides, the gap in r²SCAN with a U missed measured ones by 0.5 eV on average, and was about as often too wide as too narrow.", "r²SCAN+U can choose the wrong magnetic order, or give one to a crystal that really has none."], "caution": "The crystal's structure or ground state is in some doubt; see the notes after the results.", "values": {"mean_charges_e": {"Mg": 1.74, "Ni": 1.25, "Fe": 1.39, "O": -1.72}, "charges_of_unlike_sites_e": {"O1": -1.67, "O2": -1.68, "O3": -1.74, "O4": -1.74, "O5": -1.66, "O6": -1.74, "O7": -1.69, "O8": -1.74}, "mean_basin_volumes_Å3": {"Mg": 4.5, "Ni": 8.7, "Fe": 9.0, "O": 13.9}}, "structure": {"cell": {"a": 8.425, "c": 8.401}, "sites": [["Mg", "1a", 0, 0, 0], ["Mg", "1c", 0.5, 0.5, 0], ["Mg", "2e", 0, 0.5, 0.5], ["Mg", "2f", 0, 0.5, 0], ["Mg", "4j", 0.2499, 0.2499, 0], ["Mg", "4k", 0.2497, 0.2497, 0.5], ["Mg", "8s", 0.2493, 0, 0.2508], ["Mg", "8t", 0.2485, 0.5, 0.2502], ["Ni", "1b", 0, 0, 0.5], ["Fe", "1d", 0.5, 0.5, 0.5], ["O", "2g", 0, 0, 0.2484], ["O", "2h", 0.5, 0.5, 0.2498], ["O", "4i", 0, 0.5, 0.2491], ["O", "4l", 0.2498, 0, 0], ["O", "4m", 0.2504, 0, 0.5], ["O", "4n", 0.2504, 0.5, 0], ["O", "4o", 0.2432, 0.5, 0.5], ["O", "8r", 0.2501, 0.2501, 0.2502]], "relaxed_in": "r²SCAN+U (U = 2.4 eV on Ni and 2.5 eV on Fe)", "starting_structure": "a calculated one from the Materials Project"}, "ground_state": {"method": "r²SCAN+U", "program": "our DFT code", "energy_above_hull_meV_per_atom": 5, "magnetic_order": "ferrimagnetic", "kind_of_order_is_decided_in_this_method": false}, "notes_on_the_results": {"notes": ["The remaining notes are on the crystal's structure and ground state.", "The lowest calculated mixture of competing phases rests on the fitted energy of Ni, with which that metal's compounds are usually off by 0.1 eV for each of its atoms, and seldom by over 0.3. Alloys and other metal-rich compounds of Ni are left out in r²SCAN+U, and one of them might lower the mixture.", "The magnetic order is undecided, since the lowest states are too close to rank with confidence."]}, "run_times": {"this_property": ["Our DFT code, r²SCAN+U single point with Bader charges (64 atoms, 150 k-points, spin-polarised): 3.6 min on 16 vCPUs (Intel Xeon)."]}}